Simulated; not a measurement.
{"formula": "Ru2MnGe", "space_group": "Fm-3m", "property": "relaxed structure and ground state", "method": {"name": "optB86b-vdW", "program": "VASP 6.6.1", "in_general": "The crystal is relaxed with density functional theory in VASP, a plane-wave PAW code, using optB86b-vdW, a nonlocal van der Waals functional, with spin. DFT starts from a learned potential's guess (PET-MAD or PET-OMat) where that lies near the starting structure, and from the starting structure too where the guess goes far. A few collinear magnetic orders are tried wherever a moment survives, and the relaxation keeps the starting symmetry unless such an order lowers it. All this is at 0 K, for perfectly ordered crystals, without zero-point energy, spin–orbit coupling or a Hubbard U. VASP gives the energies, forces and stresses, and our own optimiser moves the atoms and the cell, with the stress corrected for the finite cutoff.", "caveats": ["This functional's exchange is a GGA's, which makes a magnetic insulator's gap far too narrow, or closes it. In our test rev-vdW-DF2 gave NiCl₂ 1.0 eV, where HSE06 gave 4.2."]}, "notes": ["This functional's exchange is a GGA's, which makes a magnetic insulator's gap far too narrow, or closes it. In our test rev-vdW-DF2 gave NiCl₂ 1.0 eV, where HSE06 gave 4.2."], "values": {"volume_Å3_per_atom": 13.26, "density_g_per_cm3": 10.32, "formation_energy_eV_per_atom": -0.246, "band_gap_eV": 0.0, "magnetic_order": "antiferromagnetic", "net_spin_moment_μB_per_formula_unit": 0.0, "largest_atomic_spin_moment_μB": 2.99}, "structure": {"cell": {"a": 5.964}, "sites": [["Ru", "8c", 0.25, 0.25, 0.25], ["Mn", "4a", 0, 0, 0], ["Ge", "4b", 0.5, 0.5, 0.5]], "relaxed_in": "optB86b-vdW", "starting_structure": "a calculated one from the Materials Cloud three-dimensional crystals database, as copied in the data set Massive Atomic Diversity", "before_relaxation": {"space_group": "Fm-3m", "cell": {"a": 5.924}, "sites": [["Ru", "8c", 0.25, 0.25, 0.25], ["Mn", "4a", 0, 0, 0], ["Ge", "4b", 0.5, 0.5, 0.5]]}}, "notes_on_the_results": {"notes": ["Relaxed Ru₂MnGe: space group Fm-3m, 4 atoms in the primitive cell, 13.26 Å³ per atom, 10.32 g/cm³", "Neighbours: Ru has 4 Mn at 2.58 Å, 4 Ge at 2.58 Å and 6 Ru at 2.98 Å. Mn has 8 Ru at 2.58 Å and 6 Ge at 2.98 Å. Ge has 8 Ru at 2.58 Å and 6 Mn at 2.98 Å.", "Formation energy: −0.246 eV per atom, from hcp Ru (space group P6_3/mmc), antiferromagnetic γ-Mn (space group I4/mmm, not its usual form) and Ge (space group Fd-3m).", "Magnetism: antiferromagnetic, with no net moment. Spins are opposed in half of the Mn–Mn pairs at 4.22 Å and in all at 5.96 Å. The spins form alternating (111) layers, 3.4 Å apart. The moments within atomic spheres, whose radii are about 0.4 of each atom's shortest bond and so grow with it, are Ru ±0.07, Mn ±2.99 μB.", "This is the lowest state found from five collinear starts. On the structure relaxed from parallel spins, rougher runs with fewer k-points give the states these energies in meV per Mn, by the share of Mn–Mn pairs that are opposed: this order (half at 4.21 Å and all at 5.96 Å), −38; parallel, 0; 2/3 at 4.21 Å and none at 5.96 Å, +47; 2/3 at 4.21 Å and 1/3 at 5.96 Å, +65. With each relaxed and with the full k-points, this state lies 35 meV per Mn below parallel spins. The list leaves out the state without moments, which lies at +1070.", "Band gap (optB86b-vdW): none, so it is a metal. The density of states at the Fermi level, averaged over about 0.1 eV, is 0.64 per eV per atom."]}, "run_times": {"this_calculation": ["VASP, optB86b-vdW single point, 8 runs: from 16 s (4 atoms, 432 k-points, light settings) to 4.1 min (8 atoms, 500 k-points, spin-polarised) on 16 vCPUs, summing to 11 min.", "VASP, optB86b-vdW single point (16 atoms, 128 k-points, spin-polarised, light settings): 4.0 min on 32 vCPUs (AMD EPYC).", "The learned potential PET-OMat, finite-difference Hessian to precondition DFT's relaxation, 4 runs: from 9 s (8 atoms) to 12 s (4 atoms) on 4 vCPUs (AMD EPYC), summing to 42 s.", "VASP, optB86b-vdW relaxation, 4 runs (spin-polarised): from 66 s (4 atoms, 7×7×7 k-mesh, 2 steps) to 7.6 min (8 atoms, 500 k-points, 3 steps) on 16 vCPUs, summing to 18 min.", "VASP, optB86b-vdW single point with band energies (8 atoms, 500 k-points, bands at 150 k-points, spin-polarised): 8.3 min on 16 vCPUs (Intel Xeon).", "Together these used 12 vCPU-hours."]}}